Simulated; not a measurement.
{"formula": "CrH2Br6", "space_group": "C2/c", "property": "relaxed structure and formation energy", "method": {"name": "r²SCAN+U+rVV10 (U = 1 eV on Cr)", "program": "dft", "known_error": "On molecular and organic crystals with hydrogen in our tests, none with a Hubbard U, it put 14 formation energies 0.1 eV per atom below their measured enthalpies, and made volumes 5% too small, on average. Its competing phases and elements may have used any of our builds. Put on one zero, their energies agreed within 0.13 meV per atom in nine of ten, but about one magnetic run in fifty ended in another state."}, "notes": ["The hull is built from a list of measured and predicted phases of these elements, in the same method. Most of those were relaxed by a learned potential and then loosely by DFT, which in a few left the potential's cell as it was.", "The energies of the metals with a U, and of O₂, F₂ and Cl₂, each have a shift that is fitted to measured formation enthalpies.", "The formation energy leaves out zero-point energy, which matters with so much hydrogen.", "A label such as Br1 counts that element's sites, in the structure's order.", "The formation energy is relative to Cr's fitted energy, H₂ molecules and solid Br₂.", "Our list of phases has no other structure of this formula, so none was compared.", "Its gap is called direct or indirect in the zone of the magnetic cell, which is twice as large as the crystal's primitive cell and folds its bands.", "In our tests on five chlorides and bromides, the gap in r²SCAN with a U was up to 1.5 eV too narrow.", "r²SCAN+U+rVV10 can choose the wrong magnetic order, or give one to a crystal that really has none."], "caution": "Some of these results are doubtful; see the notes after them.", "structure": {"cell": {"a": 12.979, "b": 11.839, "c": 6.323, "beta": 77.42}, "sites": [["Cr", "4e", 0, 0.0761, 0.25], ["H", "8f", 0.1442, 0.4763, 0.6443], ["Br", "8f", 0.1136, 0.0686, 0.8735], ["Br", "8f", 0.097, 0.2457, 0.3277], ["Br", "8f", 0.1378, 0.4025, 0.8283]], "relaxed_in": "r²SCAN+U+rVV10 (U = 1 eV on Cr)", "before_relaxation": {"source": "a calculated one from the Alexandria database", "space_group": "C2/c", "cell": {"a": 15.386, "b": 13.34, "c": 6.125, "beta": 91.53}, "sites": [["Cr", "4e", 0, 0.0834, 0.25], ["H", "8f", 0.1298, 0.4784, 0.7631], ["Br", "8f", 0.0904, 0.0616, 0.926], ["Br", "8f", 0.0989, 0.1999, 0.4038], ["Br", "8f", 0.1304, 0.4092, 0.9478]]}}, "values": {"formation_energy_eV_per_atom": -0.466, "energy_above_hull_meV_per_atom": 94, "band_gap_eV": 0.87, "gap_is_direct": false, "least_direct_gap_eV": 0.91, "density_g_per_cm3": 3.74, "volume_Å3_per_atom": 26.34, "magnetic_order": "antiferromagnetic", "kind_of_order_is_decided_in_this_method": false, "net_moment_μB_per_formula_unit": 0.0, "dimensions_of_bonding": 1, "is_polar": false, "nearest_neighbours_Å": {"H–Br": 1.44, "Cr–Br": 2.48}, "neighbours": {"Cr": "6 Br (2 at 2.48, 2 at 2.49 and 2 at 2.51 Å) [CrBr₆ octahedron, angles 72 to 98°]", "H": "1 Br at 1.44 Å, facing 1 Br at 2.48 Å (Br–H···Br 175°)", "Br1": "2 Cr at 2.49 and 2.51 Å (93° apart)", "Br2": "1 Cr at 2.48 Å and 1 Br at 2.90 Å (Cr–Br–Br 54°)", "Br3": "1 H at 1.44 Å"}, "shortest_distances_of_other_pairs_Å": {"Cr–Cr": 3.64}, "lowest_mixture_of_other_formulas": [{"formula": "CrBr3", "space_group": "R-3", "share_of_atoms": 0.444, "formation_energy_eV_per_atom": -0.996, "structure_is_from": "the Materials Project"}, {"formula": "HBr", "space_group": "Cmc2_1", "share_of_atoms": 0.444, "formation_energy_eV_per_atom": -0.264, "structure_is_from": "the Materials Project"}, {"formula": "Br2", "share_of_atoms": 0.111}], "energy_above_that_mixture_meV_per_atom": 94}, "notes_on_the_results": {"notes": ["A learned potential took the first steps in at least one of the crystal's relaxations, and DFT finished the one that gave this structure. No distortion of lower symmetry was looked for, except any that an order of spins or orbitals brings, so the crystal may be unstable against one.", "The crystal's relaxation moved far from the starting structure.", "Through its 6 Br, Cr shares edges with 2 Cr.", "The strongest bonds, judged by their lengths, form chains and separate HBr groups, and the shortest contact between those is H–Br at 2.48 Å. That joins two of one kind of part, and not parts of different kinds. Between atoms other than H it is Br–Br at 3.60 Å.", "The magnetic order is undecided, since the lowest states are too close to rank with confidence.", "The gap depends on the order: in r²SCAN+U+rVV10 and on the same k-points, another state, with a net moment of 4.0 μB per formula unit, has a gap that is 0.06 eV narrower.", "Occupations of the d shells' natural orbitals, out of 1 for each spin, with U = 1 eV on Cr: Cr, majority 0.99 × 3, 0.42 × 2 and minority 0.27, 0.26, 0.09, 0.08, 0.07."]}, "run_times": {"relaxation_and_ground_state": ["The learned potential PET-OMat, first guess at the structure, which DFT may not use (18 atoms): 19 s on 4 vCPUs (AMD EPYC).", "r²SCAN+U+rVV10 single point, 36 runs (spin-polarised): from 8 s (18 atoms, 32 k-points, light settings) to 47 s (72 atoms, 9 k-points, light settings) on 16 vCPUs, summing to 11 min.", "r²SCAN+U+rVV10 search for the lowest filling of the orbitals, 2 runs (18 atoms, 9 k-points, spin-polarised, light settings): 48 to 49 s each on 4 vCPUs (Intel Xeon).", "r²SCAN+U+rVV10 relaxation, 7 runs (spin-polarised): from 11 s (18 atoms, 24 k-points, 2 steps) to 86 s (36 atoms, 48 k-points, 2 steps) on 16 vCPUs (Intel Xeon), summing to 5.1 min.", "r²SCAN+U+rVV10 single point (18 atoms, 30 k-points, light settings): 76 s on 4 vCPUs (Intel Xeon).", "r²SCAN+U+rVV10 single point, 24 runs (spin-polarised): from 14 s (18 atoms, 30 k-points, light settings) to 2.6 min (36 atoms, 48 k-points) on 16 vCPUs (Intel Xeon), summing to 17 min.", "r²SCAN+U+rVV10 single point, 18 runs (spin-polarised): from 27 s (18 atoms, 12 k-points, light settings) to 69 s (36 atoms, 6 k-points, light settings) on 4 vCPUs (Intel Xeon), summing to 14 min.", "r²SCAN+U+rVV10 relaxation, 6 runs (spin-polarised): from 23 s (18 atoms, 96 k-points, 2 steps) to 2.2 min (36 atoms, 24 k-points, 9 steps) on 16 vCPUs (Intel Xeon), summing to 5.8 min.", "r²SCAN+U+rVV10 single point with band energies, 2 runs (36 atoms, 48 k-points, spin-polarised): 88 s (bands at 80 k-points) and 5.2 min (bands at 25 k-points) on 16 vCPUs (Intel Xeon).", "Together these used 13 vCPU-hours."]}}